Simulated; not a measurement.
{"formula": "Rb2MoOF5", "space_group": "I4mm", "property": "Bader charges", "method": {"name": "r²SCAN+U (U = 2.7 eV on Mo), with Bader's analysis of the density", "program": "our DFT code", "known_error": "In our tests on over 100 crystals, our DFT code's and VASP's mean charges of an element differed by 0.01 e in the median, and by about 0.3 e at most, in perchlorates, where our DFT code's match a calculation with all the electrons."}, "notes": ["A Bader charge is not an oxidation state: in a salt it's usually smaller, and in an alloy it also counts how the atoms share the space.", "Our own script averages the atoms' charges, and gives any maximum of the density on a bond between two like atoms of a non-metal or metalloid to those atoms.", "The remaining notes are on the crystal's structure and ground state.", "The gap in r²SCAN+U may be too narrow, but a U on Mo or W can also open a gap in a crystal that is really a metal.", "r²SCAN+U can choose the wrong magnetic order, or give one to a crystal that really has none.", "A U can give moments to a compound with one d electron that really has none, as it does the metal SrVO₃, and VO₂, whose ions really pair."], "caution": "The crystal's structure or ground state is in some doubt; see the notes after the results.", "values": {"mean_charges_e": {"Rb": 0.92, "Mo": 2.78, "O": -0.92, "F": -0.74}, "mean_basin_volumes_Å3": {"Rb": 25.8, "Mo": 9.2, "O": 17.6, "F": 16.6}}, "structure": {"cell": {"a": 6.184, "c": 8.603}, "sites": [["Rb", "4b", 0, 0.5, 0], ["Mo", "2a", 0, 0, 0.239], ["O", "2a", 0, 0, 0.0411], ["F", "2a", 0, 0, 0.4727], ["F", "8c", 0.2234, 0.2234, 0.2637]], "relaxed_in": "r²SCAN+U (U = 2.7 eV on Mo)", "starting_structure": "a calculated one from the Alexandria database"}, "ground_state": {"method": "r²SCAN+U", "program": "our DFT code", "energy_above_hull_meV_per_atom": 4, "magnetic_order": "ferromagnetic", "kind_of_order_is_decided_in_this_method": false}, "notes_on_the_results": {"notes": ["The remaining notes are on the crystal's structure and ground state.", "The magnetic order is undecided, since the lowest states are too close to rank with confidence.", "The gap depends on the order: in r²SCAN+U and on the same k-points, another state, with opposed spins and no net moment, has a gap that is 0.09 eV wider."]}, "run_times": {"this_property": ["Our DFT code, r²SCAN+U single point with Bader charges (9 atoms, 6×6×6 k-mesh, spin-polarised): 44 s on 4 vCPUs (Intel Xeon)."]}}